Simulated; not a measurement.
{"formula": "WCo3", "space_group": "P-6m2", "property": "lattice thermal conductivity", "of": {"temperature_K": 300}, "method": {"name": "harmonic phonons by finite displacements in r²SCAN", "program": "Our DFT code for the forces and phonopy 4.13 for the interpolation, with our own scripts for the force constants and sums", "known_error": "In our tests of r²SCAN, 11 of 136 crystals with a measured structure had an imaginary mode, and in 7 crystals whose lowest mode was at 20i to 73i cm⁻¹, VASP's lay within 9 cm⁻¹ of it."}, "notes": ["Those differ slightly, which adds to the error of any difference between the runs, and can by itself fail a check.", "The electrons are smeared by 0.15 eV, which weakens any anomaly that comes from the Fermi surface.", "The k-points can move a metal's low modes far: in our tests a denser mesh raised one by half in one metal, and made a large imaginary one real in another.", "Wavevectors q are in the reciprocal axes of the conventional cell.", "The values leave out spin–orbit coupling.", "The remaining notes are on the crystal's structure and ground state.", "r²SCAN can give a metal moments that are too large, or that the real one lacks, and can choose the wrong order."], "values": {"conductivity_W_per_m_K": null}, "structure": {"cell": {"a": 2.624, "c": 8.227}, "sites": [["W", "1a", 0, 0, 0], ["Co", "1b", 0, 0, 0.5], ["Co", "2h", "1/3", "2/3", 0.2674]], "relaxed_in": "r²SCAN", "starting_structure": "an ordered model of a disordered alloy, made by putting other elements into a structure from the Materials Project or the Crystallography Open Database and relaxing it with the learned potential PET-OMat"}, "ground_state": {"method": "r²SCAN", "program": "our DFT code", "energy_above_hull_meV_per_atom": 305, "magnetic_order": "antiferromagnetic"}, "notes_on_the_results": {"notes": ["No conductivity was calculated, since the Boltzmann equation needs every phonon to be real.", "There are imaginary modes at 1 of the 8 wavevectors that were calculated. The lowest calculated mode is 14i cm⁻¹ at q = (1/4, 1/4, 1/2). It has 57% of its kinetic energy on W and 43% on Co. So in r²SCAN the crystal would distort at 0 K, but that functional can invent such a mode in a magnetic metal. In our test it gave a stable ferromagnet (hcp Co) a mode of about 250i cm⁻¹ in two codes, where PBEsol has a real one at 266 cm⁻¹. The interpolation between the waves goes down to 54i cm⁻¹, which may be its own error.", "The remaining notes are on the crystal's structure and ground state.", "Another structure of this formula, a measured one (COD 1524836) in space group P6_3/mmc, lies 217 meV per atom below the crystal."]}, "run_times": {"this_property": ["Our DFT code, r²SCAN single point, 10 runs (8 atoms, spin-polarised): from 28 s to 2.3 min (both of those: 2,304 k-points) on 16 vCPUs (AMD EPYC), summing to 17 min.", "Our DFT code, r²SCAN single point, 18 runs (32 atoms, spin-polarised): from 9.7 min to 34 min (both of those: 960 k-points) on 32 vCPUs, summing to 4.2 h.", "Our DFT code, r²SCAN single point, 8 runs (16 atoms, 1,152 k-points, spin-polarised): 17 to 23 min each on 16 vCPUs (AMD EPYC), summing to 2.8 h.", "phonopy, phonon spectrum and thermal properties from given force constants (4 atoms): 2 s on 4 vCPUs (Intel Xeon).", "phonopy, phonon density of states from given force constants (4 atoms): 1 s on 4 vCPUs (Intel Xeon).", "Together these used 182 vCPU-hours."]}}